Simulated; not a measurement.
{"subject": "A step of wet etching: the Si–Br bond of SiH₃–Br, attacked in water by HF, with 3 further water molecules", "context": "The molecule can be a dissolved product of etching. The etchant is met in dilute HF. Clusters and etchants are crossed systematically, so this needn't be a workable etch, and one step's rate isn't a film's etch rate.", "cluster_smiles": "[SiH3:1][Br:2]", "etchant_smiles": "[FH:3]", "numbered_atoms": "1 is the centre, 2 leaves it, and 3 or an atom like it attacks. Protons on N, O, S and halogens are free to move, so the names are of the starting forms.", "total_charge": 0, "method": {"search": "A learned potential (OrbMol-v2), with a correction for the solvent that we fitted to DFT, searched at random for the complexes, intermediates and saddles, with protons passing directly or by way of the other molecules. It kept only paths on which the named etchant breaks the named bond, though a water may bind the centre too, and which leave the cluster's other bonds whole. So an attack by another of the molecules, on another bond or on a capping group may be faster. Most of that search ran on a quicker network that we taught to copy the potential, which then refined the lowest. All structures are closed shells, so no path by way of radicals, or of the solid's own electrons and holes, was searched.", "structures_and_vibrations": "B3LYP-D4 in PySCF, in a C-PCM continuum of water with SMD's radii (but at least 2 Å for metals), then converged the lowest candidates, followed each saddle downhill to both its ends by relaxations in short steps, and gave the vibrations, by differences of its forces. Its basis is def2-SVP on H to F, and def2-TZVP on heavier atoms without the main groups' f functions, with diffuse functions on N, chalcogens and halogens. Every structure, vibration and energy here is from DFT or beyond. ", "energies": "Final energies are single points by PySCF, in the def2-TZVPD basis with density fitting, in SMD's continuum of water at 25 °C, with SMD18's radii for Br and I and at least 2 Å for each metal. Elements past Kr have def2's scalar-relativistic core potentials, and there is no other relativity, no spin–orbit coupling and no counterpoise correction. The second continuum is C-PCM, with 1.2 times the van der Waals radii (1.32 Å for H, and at least 2.4 Å for metals) and no surface tensions. The values in a vacuum are on the same structures. There most ions with two or more negative charges don't bind their last electrons, which only the basis holds in. CCSD(T) is a composite estimate of its basis limit in a vacuum, with ωB97M-V's solvation energy added: Hartree–Fock in quadruple zeta, MP2's correlation extrapolated from triple and quadruple zeta (both by PySCF), and Psi4's DLPNO-CCSD(T) less its local MP2 in triple zeta, with its normal cut-offs, but for a tight one on pairs and looser ones on triples. The bases are jun-cc-pV(n+d)Z for H, B to F and Al to Cl, cc-pwCVnZ for the d block, and aug-cc-pwCVnZ less its highest diffuse shell for the heavier p block, with core potentials from Cu on. The d block's outer cores and the heavier p block's d shells are correlated, and other cores are frozen. On 14 small reactions of ours, the local approximation was 0.014 eV (0.6% of their mean size) from canonical CCSD(T) on average, and at most 0.04 eV (3%), and bound every complex a little too weakly.", "charges_and_bond_orders": "Charges, Wiberg's bond orders (both in intrinsic atomic orbitals) and frontier levels are ωB97M-V's in SMD. Atoms are numbered by their lines in that point's own structure, and angles are in degrees.", "free_energies": "A free energy adds to each method's energy the zero-point and thermal terms of a rigid rotor and harmonic oscillator, with Grimme's free-rotor entropy for soft modes, at 1 mol/L. Each state is the lowest arrangement that was found for it, with no symmetry number or entropy of conformers, so values are for one bond. Changes of conformer and of hydrogen bonds, the moves of protons away from an intermediate's centre or within the reactants' and products' complexes, and a metal's uptake of water are all taken to be fast.", "barriers_and_rates": "The barrier is the largest rise in free energy along the path, from the separate reactants, their complex, or any intermediate that is reached before that rise's top. B3LYP-D4, with estimated thermal terms, judges which minima off the path are so reached. But where such a minimum seemed deep enough to raise the barrier, and its way in lay within about 30 kJ/mol of that top, ωB97M-V at 25 °C settles it for all methods. Every method's barrier is along the path that is lowest by ωB97M-V, which needn't be its own lowest. Rates are Eyring's, with no tunnelling or recrossing. The continuum is that of pure water at 25 °C at every temperature, which is a rough stand-in for a hot or concentrated bath, and its own entropy is counted in the energy. Bringing molecules together costs a gas's entropy here, so a barrier from the separate reactants probably grows too fast with temperature, by roughly 15 kJ/mol in 100 K, and these rates give no reliable activation energy."}, "known_errors": "These calculations missed their check against measurements, in every method. On 31 measured rates of molecules in water, ωB97M-V's barriers are 13 kJ/mol (17%) off on average, which is over a hundredfold in rate. It orders 49 of 53 clearly different pairs of molecules' rates rightly, but its differences are about as far off as the measured ones are large. Against 19 etch rates of Si, Ge and their compounds, each taken as one site's barrier, it's 27 kJ/mol (30%) off, and orders only 16 of 21 clear pairs rightly, so it doesn't predict selectivities. Its 22 activation energies are 30 kJ/mol (51%) too low on average. No molecule tested an oxidation, fluoride's attack on Si, or any bond of Si or Ge but Si–O, and nothing tested HfO₂, ZrO₂, a low-k film or any III–V compound but AlN. In our own tests, three new searches in place of the one, with an earlier and less thorough way of following them up, moved 102 barriers by 4 kJ/mol (6%) on average, 13 of them by over 10, and by at most 26. Converging and vibrating the structures again in a triple-zeta basis on every atom moved 21 smaller cases' barriers by 1.2 kJ/mol (1.4%) on average, and by at most 4. The forces leave out the grid's response. Adding it, on a finer grid, moved 34 structures' free energies by 0.3 kJ/mol on average (0.4% of a typical barrier), and by at most 3.", "separate_reactants": {"about": "The zero of every level is the cluster alone at 1 mol/L, and the etchant together with its waters at 1 mol/L, each in the continuum.", "cluster": {"centre": "Si1", "centre's_charge": 0.74, "centre's_neighbours": [{"atoms": "Si1–Br2", "group": "Br, which leaves", "length_ang": 2.266, "bond_order": 0.91, "charge": -0.33, "hydrogen_bonds_accepted": 0}, {"atoms": "Si1–H3", "group": "H", "length_ang": 1.477, "bond_order": 0.93, "charge": -0.14, "angle_from_the_leaving_atom": 107}, {"atoms": "Si1–H4", "group": "H", "length_ang": 1.477, "bond_order": 0.93, "charge": -0.14, "angle_from_the_leaving_atom": 107}, {"atoms": "Si1–H5", "group": "H", "length_ang": 1.477, "bond_order": 0.93, "charge": -0.14, "angle_from_the_leaving_atom": 107}], "highest_filled_eV": -10.611, "lowest_empty_eV": 0.806}, "etchant_with_its_waters": {"molecules": "HF + 3 H₂O", "highest_filled_eV": -11.694}}, "mechanism": "associative: the centre takes a new group, and the bond breaks afterwards", "lowest_path_found": [{"point": "the reactants' complex", "molecules": "SiH₃Br + HF + 3 H₂O", "free_energy_at_25_C_kJ_per_mol": {"ωB97M-V": 23.7, "PBE0-D3(BJ)": 24.1, "r²SCAN-D4": 21.3, "LC-ωPBE-D3(BJ)": 24.8, "CCSD(T)": 28.3, "ωB97M-V in C-PCM": 26.7}, "energy_without_thermal_terms_by_ωB97M-V_kJ_per_mol": -16.7, "centre": "Si1", "centre's_charge": 0.73, "centre's_neighbours": [{"atoms": "Si1–Br2", "group": "Br, which leaves", "length_ang": 2.298, "bond_order": 0.85, "charge": -0.37, "hydrogen_bonds_accepted": 0}, {"atoms": "Si1–H7", "group": "H", "length_ang": 1.473, "bond_order": 0.94, "charge": -0.14, "angle_from_the_leaving_atom": 104}, {"atoms": "Si1–H8", "group": "H", "length_ang": 1.473, "bond_order": 0.93, "charge": -0.14, "angle_from_the_leaving_atom": 104}, {"atoms": "Si1–H9", "group": "H", "length_ang": 1.473, "bond_order": 0.94, "charge": -0.14, "angle_from_the_leaving_atom": 104}]}, {"point": "saddle 1", "what": "Between the two ends of its descents, Si1–F3 forms, H10 moves from F3 to O4 and H12 moves from O4 to O6.", "unstable_mode_per_cm": "92i", "that_mode_mostly_changes": ["Si1–F3", "O4–H10", "F3–H10"], "free_energy_at_25_C_kJ_per_mol": {"ωB97M-V": 25.8, "PBE0-D3(BJ)": 25.7, "r²SCAN-D4": 21.6, "LC-ωPBE-D3(BJ)": 27.0, "CCSD(T)": 32.7, "ωB97M-V in C-PCM": 29.7}, "energy_without_thermal_terms_by_ωB97M-V_kJ_per_mol": -15.6, "centre": "Si1", "centre's_charge": 0.75, "centre's_neighbours": [{"atoms": "Si1–Br2", "group": "Br, which leaves", "length_ang": 2.324, "bond_order": 0.81, "charge": -0.4, "hydrogen_bonds_accepted": 0}, {"atoms": "Si1–F3", "group": "FH", "length_ang": 2.471, "bond_order": 0.11, "charge": -0.57, "hydrogen_bonds_accepted": 1, "angle_from_the_leaving_atom": 179}, {"atoms": "Si1–H7", "group": "H", "length_ang": 1.471, "bond_order": 0.93, "charge": -0.14, "angle_from_the_leaving_atom": 102}, {"atoms": "Si1–H8", "group": "H", "length_ang": 1.471, "bond_order": 0.93, "charge": -0.14, "angle_from_the_leaving_atom": 102}, {"atoms": "Si1–H9", "group": "H", "length_ang": 1.471, "bond_order": 0.93, "charge": -0.14, "angle_from_the_leaving_atom": 102}], "other_changing_bonds": [{"atoms": "F3–H10", "length_ang": 1.116, "bond_order": 0.43}, {"atoms": "O4–H10", "length_ang": 1.239, "bond_order": 0.39}]}, {"point": "intermediate 1", "what": "an adduct", "molecules": "SiH₃BrF⁻ + H₃O⁺ + 2 H₂O", "free_energy_at_25_C_kJ_per_mol": {"ωB97M-V": -7.7, "PBE0-D3(BJ)": -2.8, "r²SCAN-D4": -5.4, "LC-ωPBE-D3(BJ)": -1.4, "CCSD(T)": 1.2, "ωB97M-V in C-PCM": -5.0}, "energy_without_thermal_terms_by_ωB97M-V_kJ_per_mol": -52.5, "centre": "Si1", "centre's_charge": 0.96, "centre's_neighbours": [{"atoms": "Si1–Br2", "group": "Br, which leaves", "length_ang": 2.822, "bond_order": 0.35, "charge": -0.76, "hydrogen_bonds_accepted": 0}, {"atoms": "Si1–F3", "group": "F", "length_ang": 1.723, "bond_order": 0.46, "charge": -0.61, "hydrogen_bonds_accepted": 1, "angle_from_the_leaving_atom": 180}, {"atoms": "Si1–H7", "group": "H", "length_ang": 1.472, "bond_order": 0.92, "charge": -0.18, "angle_from_the_leaving_atom": 82}, {"atoms": "Si1–H8", "group": "H", "length_ang": 1.471, "bond_order": 0.92, "charge": -0.17, "angle_from_the_leaving_atom": 83}, {"atoms": "Si1–H9", "group": "H", "length_ang": 1.471, "bond_order": 0.92, "charge": -0.17, "angle_from_the_leaving_atom": 83}], "imaginary_modes_counted_as_real_per_cm": ["50i", "42i"]}, {"point": "held point 1", "what": "No clearly lower saddle was found for this part, in which Si1–Br2 breaks. So B3LYP-D4 held that bond at a series of lengths, and relaxed each structure from its neighbour, starting from an arrangement that the learned potential had searched for. All of that scan lies under a minimum with the bond whole, in another arrangement, so this is that minimum, with the bond held. Any barrier between the two arrangements isn't counted.", "scan's_lengths_ang": [2.83, 2.91, 3.07], "scan's_B3LYP-D4_energies_above_a_minimum_with_the_bond_whole_kJ_per_mol": [-13.5, -15.9, -18.8], "free_energy_at_25_C_kJ_per_mol": {"ωB97M-V": -6.9, "PBE0-D3(BJ)": -2.0, "r²SCAN-D4": -4.6, "LC-ωPBE-D3(BJ)": -0.6, "CCSD(T)": 2.0, "ωB97M-V in C-PCM": -4.2}, "energy_without_thermal_terms_by_ωB97M-V_kJ_per_mol": -52.5, "centre": "Si1", "centre's_charge": 0.96, "centre's_neighbours": [{"atoms": "Si1–Br2", "group": "Br, which leaves", "length_ang": 2.821, "bond_order": 0.35, "charge": -0.76, "hydrogen_bonds_accepted": 0}, {"atoms": "Si1–F3", "group": "F", "length_ang": 1.723, "bond_order": 0.46, "charge": -0.61, "hydrogen_bonds_accepted": 1, "angle_from_the_leaving_atom": 180}, {"atoms": "Si1–H7", "group": "H", "length_ang": 1.472, "bond_order": 0.92, "charge": -0.18, "angle_from_the_leaving_atom": 82}, {"atoms": "Si1–H8", "group": "H", "length_ang": 1.471, "bond_order": 0.92, "charge": -0.17, "angle_from_the_leaving_atom": 83}, {"atoms": "Si1–H9", "group": "H", "length_ang": 1.471, "bond_order": 0.92, "charge": -0.17, "angle_from_the_leaving_atom": 83}]}, {"point": "the products' complex", "molecules": "SiH₃F + Br⁻ + H₃O⁺ + 2 H₂O", "free_energy_at_25_C_kJ_per_mol": {"ωB97M-V": -27.8, "PBE0-D3(BJ)": -25.0, "r²SCAN-D4": -30.3, "LC-ωPBE-D3(BJ)": -22.7, "CCSD(T)": -18.2, "ωB97M-V in C-PCM": -23.8}, "energy_without_thermal_terms_by_ωB97M-V_kJ_per_mol": -74.3, "centre": "Si1", "centre's_charge": 1.05, "centre's_neighbours": [{"atoms": "Si1–Br2", "group": "Br, which leaves", "length_ang": 3.309, "bond_order": 0.14, "charge": -0.75, "hydrogen_bonds_accepted": 2}, {"atoms": "Si1–F3", "group": "F", "length_ang": 1.65, "bond_order": 0.57, "charge": -0.62, "hydrogen_bonds_accepted": 0}, {"atoms": "Si1–H7", "group": "H", "length_ang": 1.473, "bond_order": 0.92, "charge": -0.18}, {"atoms": "Si1–H8", "group": "H", "length_ang": 1.474, "bond_order": 0.92, "charge": -0.17}, {"atoms": "Si1–H9", "group": "H", "length_ang": 1.474, "bond_order": 0.92, "charge": -0.17}], "imaginary_modes_counted_as_real_per_cm": ["10i"]}], "barrier": {"at_25_C_kJ_per_mol": {"ωB97M-V": 25.8, "PBE0-D3(BJ)": 25.7, "r²SCAN-D4": 21.6, "LC-ωPBE-D3(BJ)": 27.0, "CCSD(T)": 32.7, "ωB97M-V in C-PCM": 29.7}, "range_over_the_methods_kJ_per_mol": 11.1, "that_range_as_percent_of_ωB97M-V's_barrier": 43, "by_ωB97M-V_it_runs": "from the separate reactants to saddle 1", "its_parts_by_ωB97M-V_kJ_per_mol": {"energy_in_a_vacuum": -2.6, "the_continuum": -13.0, "zero_point_energy": 1.0, "thermal_enthalpy": 1.8, "minus_T_times_entropy": 38.6}, "the_same_rise_by_the_structures'_B3LYP-D4_kJ_per_mol": 28.7}, "rates": [{"celsius": 25, "barrier_by_ωB97M-V_kJ_per_mol": 25.8, "log10_of_the_rate_per_second_with_1_mol_per_L_of_etchant": {"ωB97M-V": 8.3, "PBE0-D3(BJ)": 8.3, "r²SCAN-D4": 9.0, "LC-ωPBE-D3(BJ)": 8.1, "CCSD(T)": 7.1, "ωB97M-V in C-PCM": 7.6}, "log10_of_the_dilute_rate_constant_from_the_separate_reactants_by_ωB97M-V_L_per_mol_s": 8.3}, {"celsius": 80, "barrier_by_ωB97M-V_kJ_per_mol": 33.7, "log10_of_the_rate_per_second_with_1_mol_per_L_of_etchant": {"ωB97M-V": 7.9, "PBE0-D3(BJ)": 7.9, "r²SCAN-D4": 8.5, "LC-ωPBE-D3(BJ)": 7.7, "CCSD(T)": 6.9, "ωB97M-V in C-PCM": 7.3}}], "another_path": {"mechanism": "direct: no adduct of the new group was found to lie on the path", "points": ["the reactants' complex", {"point": "saddle 2", "what": "Between the two ends of its descents, Si1–F3 forms, Si1–Br2 breaks, H10 moves from F3 to O5 and H13 moves from O5 to O6.", "unstable_mode_per_cm": "39i", "that_mode_mostly_changes": ["Si1–F3"], "free_energy_at_25_C_kJ_per_mol": {"ωB97M-V": 28.7, "PBE0-D3(BJ)": 29.1, "r²SCAN-D4": 28.2, "LC-ωPBE-D3(BJ)": 29.2, "CCSD(T)": 34.8, "ωB97M-V in C-PCM": 28.9}, "energy_without_thermal_terms_by_ωB97M-V_kJ_per_mol": -13.3, "centre": "Si1", "centre's_charge": 0.75, "centre's_neighbours": [{"atoms": "Si1–Br2", "group": "Br, which leaves", "length_ang": 2.34, "bond_order": 0.78, "charge": -0.4, "hydrogen_bonds_accepted": 1}, {"atoms": "Si1–F3", "group": "FH", "length_ang": 2.434, "bond_order": 0.12, "charge": -0.56, "hydrogen_bonds_accepted": 0, "angle_from_the_leaving_atom": 179}, {"atoms": "Si1–H7", "group": "H", "length_ang": 1.47, "bond_order": 0.94, "charge": -0.14, "angle_from_the_leaving_atom": 101}, {"atoms": "Si1–H8", "group": "H", "length_ang": 1.469, "bond_order": 0.94, "charge": -0.14, "angle_from_the_leaving_atom": 101}, {"atoms": "Si1–H9", "group": "H", "length_ang": 1.471, "bond_order": 0.94, "charge": -0.13, "angle_from_the_leaving_atom": 102}], "other_changing_bonds": [{"atoms": "F3–H10", "length_ang": 1.054, "bond_order": 0.5}, {"atoms": "O5–H10", "length_ang": 1.329, "bond_order": 0.32}]}, "the products' complex"], "barrier_at_25_C_kJ_per_mol": {"ωB97M-V": 28.7, "PBE0-D3(BJ)": 29.1, "r²SCAN-D4": 28.2, "LC-ωPBE-D3(BJ)": 29.2, "CCSD(T)": 34.8, "ωB97M-V in C-PCM": 28.9}}, "net_reaction": {"about": "That bond's reaction with the neutral reagent, between separate molecules in the continuum with no explicit water, each at 1 mol/L but for water, which is pure. Against eight measured equilibria, ωB97M-V's net reactions are 28 kJ/mol (109%) too favourable for the four in which HF replaces a borate's OH, and 6 (47%) off on average for the rest. Against the NBS tables (Wagman et al., J. Phys. Chem. Ref. Data 11, Suppl. 2, 1982), ωB97M-V in SMD hydrates a lone HF 14 kJ/mol (43%) too weakly, and a water 4 kJ/mol (16%) too strongly, which by itself makes the side with HF too high.", "smiles": "F + [SiH3]Br >> Br + F[SiH3]", "free_energy_at_25_C_kJ_per_mol": {"ωB97M-V": -27.8, "PBE0-D3(BJ)": -18.2, "r²SCAN-D4": -28.6, "LC-ωPBE-D3(BJ)": -24.2, "CCSD(T)": -26.0, "ωB97M-V in C-PCM": -31.6}, "energy_without_thermal_terms_by_ωB97M-V_kJ_per_mol": -22.7}, "starts_in_the_search": 10160, "series": ["Si–Br, with H or SiH₃ on the centre, in which what changes is the number of SiH₃ groups on the centre", "SiH₃–Br with each etchant"], "structures_ang": {"the separate cluster": ["Si 0.066 -0.167 0.071", "Br -0.707 1.794 -0.762", "H 0.302 0.038 1.514", "H 1.316 -0.482 -0.648", "H -0.977 -1.184 -0.174"], "the reactants' complex": ["Si -2.140 -0.627 -1.038", "Br -3.400 -0.526 -2.956", "F -0.641 -0.783 1.191", "O 0.131 1.428 1.639", "O 1.730 -1.388 -0.181", "O 2.285 1.295 0.094", "H -1.732 -2.039 -0.945", "H -1.027 0.305 -1.285", "H -3.059 -0.192 0.027", "H -0.336 0.202 1.407", "H 0.960 1.498 1.076", "H -0.489 2.092 1.293", "H 0.865 -1.337 0.273", "H 2.204 0.322 -0.068", "H 1.519 -1.661 -1.088", "H 3.127 1.410 0.560"], "saddle 1": ["Si -2.209 -0.747 -1.087", "Br -3.634 -0.798 -2.922", "F -0.680 -0.723 0.855", "O -0.025 1.463 1.430", "O 1.796 -1.208 -0.300", "O 2.319 1.425 0.265", "H -1.706 -2.128 -1.046", "H -1.229 0.277 -1.486", "H -3.121 -0.363 0.002", "H -0.395 0.312 1.162", "H 0.050 1.568 2.393", "H 0.910 1.543 1.052", "H 0.887 -1.177 0.065", "H 2.267 0.470 0.006", "H 1.680 -1.406 -1.243", "H 3.088 1.492 0.852"], "intermediate 1": ["Si -0.589 0.745 2.299", "Br 0.065 3.112 3.690", "F -0.979 -0.700 1.445", "O -1.495 -0.799 -2.740", "O 0.105 -1.382 -0.837", "O 2.158 0.128 -0.964", "H 0.558 1.152 1.470", "H -0.321 0.129 3.608", "H -1.870 1.440 2.103", "H 0.947 -0.787 -0.895", "H -1.347 -1.353 -3.525", "H -1.381 0.114 -3.052", "H -0.348 -1.163 0.022", "H -0.530 -1.136 -1.611", "H 2.048 0.830 -0.300", "H 2.978 -0.329 -0.713"], "held point 1": ["Si -0.593 0.747 2.273", "Br 0.006 3.163 3.600", "F -0.951 -0.728 1.457", "O -1.491 -0.809 -2.732", "O 0.110 -1.411 -0.835", "O 2.181 0.075 -0.954", "H 0.496 1.194 1.389", "H -0.239 0.165 3.577", "H -1.913 1.379 2.125", "H 0.958 -0.825 -0.891", "H -1.192 -1.162 -3.586", "H -1.562 0.151 -2.868", "H -0.337 -1.192 0.028", "H -0.526 -1.152 -1.604", "H 2.065 0.793 -0.308", "H 2.988 -0.388 -0.671"], "the products' complex": ["Si -1.776 0.525 -1.581", "Br -1.767 -1.279 1.193", "F -1.775 1.425 -2.964", "O 2.178 0.283 0.511", "O 0.227 1.254 1.764", "O 1.220 -1.992 0.040", "H -0.402 0.004 -1.483", "H -2.798 -0.510 -1.818", "H -2.127 1.483 -0.518", "H 0.283 -1.889 0.344", "H 1.397 0.748 1.041", "H 2.946 0.206 1.105", "H -0.140 2.048 1.342", "H -0.464 0.553 1.652", "H 1.163 -2.173 -0.912", "H 1.836 -0.686 0.284"], "saddle 2": ["Si -0.177 -0.017 2.000", "Br 1.271 1.611 2.852", "F -1.666 -1.700 1.062", "O 1.998 1.541 -0.661", "O -1.428 -1.560 -1.304", "O -0.374 0.799 -1.859", "H 0.766 -0.863 1.253", "H -1.088 0.814 1.200", "H -0.739 -0.598 3.228", "H -1.562 -1.659 0.015", "H 2.639 0.812 -0.675", "H 1.929 1.780 0.280", "H -0.985 -0.687 -1.537", "H -0.839 -2.259 -1.632", "H 0.476 1.041 -1.417", "H -0.221 0.945 -2.805"]}, "run_times": ["search by a learned potential (OrbMol-v2) plus a model of solvation, 4 runs (11 to 16 atoms): 125 to 994 s each on 16 vCPUs (AMD EPYC, Intel Xeon).", "convergence of saddles, with the descents to their ends, by B3LYP-D4 in C-PCM water, in PySCF, 3 runs (16 atoms): 332 to 609 s each on 4 vCPUs (AMD EPYC).", "relaxation of the lowest candidates by B3LYP-D4 in C-PCM water, in PySCF, 14 runs (2 to 16 atoms): 12 to 322 s each on 4 vCPUs (AMD EPYC, Intel Xeon).", "vibrations by B3LYP-D4 in C-PCM water, in PySCF, 7 runs (16 atoms): 157 to 283 s each on 16 vCPUs (AMD EPYC, Intel Xeon).", "def2-TZVPD single points in PySCF, in four functionals in SMD water, and in ωB97M-V also in C-PCM and a vacuum, 13 runs (2 to 16 atoms): 11 to 235 s each on 4 vCPUs (AMD EPYC, Intel Xeon).", "relaxed scan of a bond by B3LYP-D4 in C-PCM water, in PySCF (16 atoms): 100 s on 4 vCPUs (Intel Xeon).", "search by a learned potential (OrbMol-v2) plus a model of solvation, 4 runs (2 to 5 atoms): 11 to 18 s each on 4 vCPUs (AMD EPYC, Intel Xeon).", "vibrations by B3LYP-D4 in C-PCM water, in PySCF, 6 runs (2 to 11 atoms): 7 to 113 s each on 4 vCPUs (AMD EPYC, Intel Xeon)."]}